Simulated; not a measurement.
{"what": "the Hf 4f and O 1s XPS lines at a defect", "defect": "a vacancy of O", "place": "1.1 Å into the amorphous HfO₂ from interface 1, monolayer WS₂ under amorphous HfO₂", "stack": "amorphous HfO₂ on monolayer WS₂", "series": ["XPS lines: the O vacancy in a stack of amorphous HfO₂ on monolayer WS₂, by its depth at interface 1, monolayer WS₂ under amorphous HfO₂", "XPS lines: the vacancy at site 160 in a stack of amorphous HfO₂ on monolayer MoS₂, and in stacks of the same bonding, by the sheet's metal"], "model": "The clean cell has 198 atoms and is 12.7 × 11.0 Å in the plane. It repeats 6 Å of monolayer WS₂ and 13 Å of amorphous HfO₂, with no vacuum. The periodic stack alternates unstrained monolayer WS₂ with amorphous HfO₂, whose outermost O atoms are 11 Å apart, across van der Waals gaps. One S atom has a weak bond of 2.9 Å to an exposed Hf. The oxide's faces have 2.9 hydroxyl groups per nm². The oxide was melted and quenched alone, between flat walls, on the learned potential NEP89, and then annealed on the learned potential PET-MAD, while a restraint kept the film from polarising along the normal. This one was chosen from 8 that r²SCAN+rVV10 relaxed, by their energies, gaps, built-in fields and odd coordinations. It was made with Mo, of which W then replaced all. r²SCAN+rVV10 aged it by keeping whichever of 294 local disturbances lowered it without ordering the glass further, and relaxed its atoms and its period. It is one model of many possible local structures.", "method": "XPS binding energies by ΔSCF in VASP 6.6.1, with plane waves to 420 eV and PAW potentials, in the screened hybrid HSE06, the meta-GGA r²SCAN and the GGA PBEsol, each self-consistent. A binding energy is the total energy with one core electron taken from one atom, less the ground state's, with the atoms held. The valence electrons relax about the hole. The hole is spherical and has no spin, and the other core electrons are frozen, so there are no multiplets, spin–orbit splittings, satellites or widths. The structures were relaxed beforehand in our DFT code's HSE06 with D3(BJ). The runs have the one k-point (¼, ¼, ¼). The electron leaves the cell, and the hole's periodic images are removed by this study's own solution of Komsa and Pasquarello's model, with the layers' calculated optical permittivities. That leaves a lone hole at its nearest interface, with the thick layer on each side going on for ever, and with any layer of under 8.5 Å between them as it is. No layer has free carriers. That model has 0.9 Å of vacuum on each side of the monolayer, which best fitted the calculated potential about holes in such stacks. The defect has the lowest form that a search found near its site, from starts that were built by rule or proposed by learned potentials. It's named as it was built, and its bonds show what it became. Only a few of the added and near atoms have a hole. Most near ones were picked for a bond to an added atom or for the largest change of their potential in our DFT code, so they aren't typical. Each charge has the spin that a search for lower electronic states found in our DFT code, and keeps it with the hole. Of the charges that stayed at the defect, those given are up to three that HSE06 has lowest as the Fermi level crosses the gap of monolayer WS₂, with the one at its top, and the neutral one of a bare O vacancy. None under −4 was tried, and those over +4 only for some impurities and added protons. The defect's own images are removed by that model too, with static permittivities, and its cell is lined up with the clean stack at the far atoms. The PAW files are H, Hf_sv_GW, O, S_GW and W_sv_GW. VASP's warning from BRMIX comes once, as a charged cell's run starts from neutral atoms' densities, and is harmless there. Where mixing didn't settle, a run went on by direct minimisation, and any error from FEXCP is that first try's.", "known_errors": "Against measurements, this study's HSE06 values (r²SCAN's at metals) were off on average by 0.32 eV (28.4%) in 55 shifts of atoms at interfaces or defects (with the right sign in 50 of the 51 of 0.3 eV or more), 0.33 eV (12.1%) in 16 shifts between layers (with the right sign in 16 of the 16 of 0.3 eV or more) and 0.42 eV (42% of a typical shift of 1 eV) in 38 lines counted from another element's or from a metal's Fermi level. Our marks are 25% with nine right signs in ten for each of the first two groups, and 0.5 eV for the third. By those, the first misses. Without GeO₂'s values, whose miss led us to change Ge's PAW file, the first group was 0.29 eV (26.6%) off, and the first misses. 49 more measured values have no calculated one. A measured peak's assignment to a bonding is itself often inferred, and some were measured on another shell, as Ga's and Ge's 3d. Of the shifts in the first two groups, O's 12 were 0.50 eV (32.1%) off. As a test of the frozen core, HSE06's shifts between gas molecules were set against all-electron ΔSCF in PySCF: Hf 4f was, on average over 3 shifts, 0.29 eV (21%) too large; O 1s was, on average over 15 shifts, 0.02 eV (1%) off. In r²SCAN, a cell of twice the area moved six shifts in three clean stacks by up to 0.04 eV (4% of a shift of 1 eV), and a 4 × 4 mesh of k-points by up to 0.01. A shift between two layers includes this model's interface dipole. Its error can only be judged from the band offsets, which have the functional's own error too. Over this study's defects the size checks average 0.02, 0.03 and 0.07 eV at charges 0, ±1 and ±2 (about 9, 3 and 6% of the initial-state changes), though far-reaching forms have none. At ±3 and ±4, where few have one, the correction for the defect's images averages 0.4 eV (25%). No higher charge has one, so those are the least sure. ", "notes": ["With the defect in charge +2, the defect has rebonded, and left the site at which it was built; O95 lies 1.6 Å from its own site in the clean stack."], "conventions": "A shift is positive where the binding energy is higher, and counts from a layer's mean line in the clean stack: Hf 4f and O 1s from that of the amorphous HfO₂. A mean line is that of the layer's regular inner atoms, with their mean initial state and the mean screening of up to three of them. A shift's initial-state part is that of the core's Kohn–Sham level in the ground state, and its final-state part is the rest, which comes from how the hole is screened. Each binding energy is calculated as a difference from the same line in a gas, and put on an absolute scale by the measured O 1s at 539.9 eV in H₂O (as given in Huang, J. Chem. Theory Comput., 20, 7990, 2024). A shift uses no measured value. The valence edge of monolayer WS₂ is the lone sheet's, at the layer's middle in the clean stack, in each functional's own bands, and a crystal's includes spin–orbit coupling. Its distance from this cell's last filled level is our DFT code's, with r²SCAN's for PBEsol. A measurement from the Fermi level is higher by that level's height over the edge. An IAO charge is an atom's charge in our DFT code's intrinsic atomic orbitals, in HSE06, without the hole. Atoms keep their numbers in the clean stack. A depth counts from the plane that divides two layers, which an interface's own atoms can lie on either side of. Interface 1 is monolayer WS₂ under amorphous HfO₂. Interface 2 is monolayer WS₂ over amorphous HfO₂. Added atoms follow the last. A change is an atom's binding energy with the defect, less its own in the clean stack. Places in Å count from the defect's centre, with z across the layers. A size check is what a cell of twice the area, relaxed again, would add to a line's initial-state part, going by the potential at that atom in our DFT code's HSE06. The values don't include it.", "mean_lines_of_the_clean_stack": [{"line": "Hf 4f", "layer": "amorphous HfO₂", "inner_atoms": 26, "of_which_a_hole_counts_in_the_mean": 3, "shift_eV": "the zero", "Hf 4f binding energy from the valence edge of monolayer WS₂, less that of gaseous HfF₄ from the vacuum, eV": {"HSE06": -10.35, "r²SCAN": -10.0, "PBEsol": -9.82}, "standard_deviation_of_their_initial_state_shifts_in_PBEsol_eV": 0.25, "slope_of_the_layer's_initial_state_shifts_along_z_in_PBEsol_eV_per_nm": 0.07, "part of the line that is screening by the other layers, in the continuum model, eV": 0.0}, {"line": "O 1s", "layer": "amorphous HfO₂", "inner_atoms": 63, "of_which_a_hole_counts_in_the_mean": 3, "shift_eV": "the zero", "O 1s binding energy from the valence edge of monolayer WS₂, eV": {"HSE06": 528.76, "r²SCAN": 529.04, "PBEsol": 529.35}, "standard_deviation_of_their_initial_state_shifts_in_PBEsol_eV": 0.26, "slope_of_the_layer's_initial_state_shifts_along_z_in_PBEsol_eV_per_nm": 0.07, "part of the line that is screening by the other layers, in the continuum model, eV": 0.0}], "the_same_atoms_in_the_clean_stack": [{"atom": "Hf75", "place": "2.2 Å into the amorphous HfO₂ from interface 1", "bonds_angstrom": {"O128": 1.965, "O166": 1.988, "O160": 2.0, "O139": 2.112, "O143": 2.142, "O95": 2.322}, "iao_charge": 1.46, "Hf 4f shift, eV": {"HSE06": -0.92, "r²SCAN": -0.87, "PBEsol": -0.81}, "parts_of_PBEsol's_shift_eV": {"initial_state": -0.84, "final_state": 0.03}}, {"atom": "Hf69", "place": "2.2 Å into the amorphous HfO₂ from interface 1", "bonds_angstrom": {"O160": 1.962, "O129": 2.036, "O190": 2.125, "O178": 2.151, "O124": 2.156, "O166": 2.339}, "iao_charge": 1.56, "Hf 4f shift, eV": {"HSE06": -0.23, "r²SCAN": -0.22, "PBEsol": -0.19}, "parts_of_PBEsol's_shift_eV": {"initial_state": -0.18, "final_state": -0.01}}, {"atom": "O95", "place": "3.4 Å into the amorphous HfO₂ from interface 1", "bonds_angstrom": {"Hf52": 2.029, "Hf77": 2.098, "Hf75": 2.322}, "bond_angles_degrees": [91, 107, 124], "iao_charge": -0.81, "O 1s shift, eV": {"HSE06": -0.68, "r²SCAN": -0.66, "PBEsol": -0.63}, "parts_of_PBEsol's_shift_eV": {"initial_state": -0.52, "final_state": -0.11}}], "with_the_defect": [{"charge": "+2", "net_spin_moment_mu_B": 0, "Fermi levels at which our DFT code's HSE06 has it lowest of the charges that stayed at the defect, in eV over the valence edge of monolayer WS₂ where that layer comes nearest, in a gap of 2.07 eV": [0.0, 2.07], "place": "1.1 Å into the amorphous HfO₂ from interface 1", "new_bonds_angstrom": {"Hf52–O143": 2.13, "Hf69–O95": 2.11, "Hf75–O132": 2.68}, "broken_bonds_angstrom": {"Hf52–O95": 3.86, "Hf74–O143": 3.5}, "atoms_with_a_hole": [{"atom": "Hf75", "which": "2.5 Å from the defect's centre", "place": "2.5 Å into the amorphous HfO₂ from interface 1", "bonds_angstrom": {"O128": 1.949, "O166": 2.026, "O143": 2.035, "O95": 2.093, "O139": 2.105, "O132": 2.684}, "iao_charge": 1.52, "Hf 4f shift, eV": {"HSE06": 0.06, "r²SCAN": 0.04, "PBEsol": 0.03}, "parts_of_PBEsol's_shift_eV": {"initial_state": 0.04, "final_state": -0.01}, "change_eV": {"HSE06": 0.97, "r²SCAN": 0.9, "PBEsol": 0.84}, "parts_of_PBEsol's_change_eV": {"initial_state": 0.89, "final_state": -0.05}, "size_check_eV": 0.03}, {"atom": "Hf69", "which": "1.9 Å from the defect's centre", "place": "2.2 Å into the amorphous HfO₂ from interface 1", "bonds_angstrom": {"O129": 1.958, "O190": 2.095, "O95": 2.113, "O124": 2.138, "O178": 2.188, "O166": 2.299}, "iao_charge": 1.61, "Hf 4f shift, eV": {"HSE06": 0.76, "r²SCAN": 0.71, "PBEsol": 0.68}, "parts_of_PBEsol's_shift_eV": {"initial_state": 0.71, "final_state": -0.03}, "change_eV": {"HSE06": 0.98, "r²SCAN": 0.93, "PBEsol": 0.87}, "parts_of_PBEsol's_change_eV": {"initial_state": 0.89, "final_state": -0.02}, "size_check_eV": 0.0}, {"atom": "O95", "which": "1.1 Å from the defect's centre", "place": "1.9 Å into the amorphous HfO₂ from interface 1", "bonds_angstrom": {"Hf75": 2.093, "Hf69": 2.113, "Hf77": 2.179}, "bond_angles_degrees": [102, 108, 144], "iao_charge": -0.8, "O 1s shift, eV": {"HSE06": 0.46, "r²SCAN": 0.44, "PBEsol": 0.39}, "parts_of_PBEsol's_shift_eV": {"initial_state": 0.53, "final_state": -0.14}, "change_eV": {"HSE06": 1.14, "r²SCAN": 1.09, "PBEsol": 1.02}, "parts_of_PBEsol's_change_eV": {"initial_state": 1.05, "final_state": -0.03}, "size_check_eV": -0.05}], "near_atoms_angstrom": {"O95": [0.13, 0.63, 0.87], "Hf69": [0.57, -1.42, 1.17], "Hf75": [-1.86, 0.93, 1.44], "O166": [-1.5, -0.96, 2.06], "S2": [-1.11, -0.61, -2.57], "O124": [2.63, -0.88, 1.01], "Hf77": [0.95, 2.64, 0.96], "O139": [-1.22, 2.81, 0.74], "O190": [-0.6, -3.1, 0.7], "O128": [-3.24, 0.49, 0.13], "S7": [2.07, -0.6, -2.58], "S10": [0.49, 2.16, -2.56], "O183": [2.75, 1.89, 0.62], "O129": [0.7, -1.81, 3.08], "O178": [1.77, -3.18, 0.67], "O143": [-1.42, 1.66, 3.29], "O127": [-3.36, -2.32, -0.04]}, "PBEsol's initial-state changes of the near atoms' lines, with no hole, eV": {"O95 1s": 1.05, "Hf69 4f": 0.89, "Hf75 4f": 0.89, "O166 1s": 0.55, "S2 2p": 0.31, "O124 1s": 0.39, "Hf77 4f": 0.62, "O139 1s": 0.6, "O190 1s": 0.39, "O128 1s": 0.29, "S7 2p": 0.24, "S10 2p": 0.3, "O183 1s": 0.31, "O129 1s": 0.74, "O178 1s": 0.33, "O143 1s": 0.68, "O127 1s": 0.18}}], "agreement_of_the_functionals_on_the_changes": {"margin": 0.1, "all methods": {"on_each_atom's_sign": {"agree": 3, "disagree": 0}, "on_each_pair's_order": {"agree": 2, "disagree": 0, "too_close_to_tell": 1}}, "r²SCAN against HSE06": {"on_each_atom's_sign": {"agree": 3, "disagree": 0}, "on_each_pair's_order": {"agree": 2, "disagree": 0, "too_close_to_tell": 1}, "mean_difference": -0.0567, "mean_absolute_difference_as_percent_of_the_mean_size": 5.5, "mean_absolute_difference_in_changes_between_atoms_as_percent_of_their_mean_size": 11.8}, "PBEsol against HSE06": {"on_each_atom's_sign": {"agree": 3, "disagree": 0}, "on_each_pair's_order": {"agree": 2, "disagree": 0, "too_close_to_tell": 1}, "mean_difference": -0.12, "mean_absolute_difference_as_percent_of_the_mean_size": 11.7, "mean_absolute_difference_in_changes_between_atoms_as_percent_of_their_mean_size": 11.8}}, "median minutes for one hole on 32 CPUs, with each functional starting from the last one's orbitals": {"PBEsol": 4.7, "r²SCAN": 4.6, "HSE06": 26.9}, "run_times": ["single points of the ground state in VASP, in PBEsol, then r²SCAN, then HSE06, 2 runs (197 to 198 atoms): 2,453 to 2,594 s each on 32 vCPUs (AMD EPYC).", "single points with a core hole in VASP, in PBEsol, then r²SCAN, then HSE06, 12 runs (197 to 198 atoms): 1,378 to 3,169 s each on 32 vCPUs (AMD EPYC, Intel Xeon)."]}